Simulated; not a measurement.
{"material": "Fe(110) on O-ended PdCoO₂(0001) (delafossite structure)", "family": "metal films on metallic oxides", "design": {"metal": "Fe(110)", "substrate": "PdCoO2(0001):O"}, "interface": "Fe(110) on O-ended PdCoO₂(0001) (delafossite structure)", "metal_structure": "bcc", "model": "A clean film on a clean face, at 0 K. It is strained to a common cell with at least six of its atoms to a layer, and never to a smaller one or a multiple of that, even where the two lattices match, so it usually meets the face at many different sites. The work of adhesion is the work to part them, or twice the metal's surface energy if that is less. The contact angle follows from it by the Young–Dupré equation.", "method": "r²SCAN+rVV10 with PAW at 450 eV, in the DFT code. The learned potential PET-MAD searched for the face's reconstruction and the film's placing, and DFT relaxed the lowest that it found, with the ceramic's lower half held and the film's outer layers rigid. There is no dipole correction. Each material's crystal and surface energy, and an insulator's band edges, were calculated once beforehand, and aren't among this design's timed runs.", "check_against_measurements": {"summary": "No measurement of wetting was found for these crystals, so the values are unchecked. On insulating oxides and halides, the same method's changes were 0.73 J/m² off, against 0.84 for predicting none.", "properties": {}}, "warnings": ["This face's ending names its highest atoms, or an ionic crystal's highest cation, which needn't make up its whole outer plane.", "PET-MAD has no spin and distorts iron films, so this placing is little better than random. A defect left in the film can lower the work by about 0.25 J/m².", "The pair was screened for reactions by a potential with no spin, which can miss this metal's."], "caution": "Some of these results are doubtful; see the notes after them.", "work_of_adhesion_J_per_m2": 4.18, "work_to_part_J_per_m2": 4.18, "work_to_part_before_sides_relax_J_per_m2": 4.76, "work_to_part_by_PET_MAD_J_per_m2": 3.81, "given_back_as_sides_relax_J_per_m2": {"film": 0.04, "ceramic": 0.54}, "contact_angle_degrees": 62, "metal_surface_energy_J_per_m2": 2.84, "ceramic_surface_energy_mean_of_both_faces_J_per_m2": 2.5, "first_layer_above_highest_ceramic_atom_angstrom": 1.74, "first_layer_to_nearest_ceramic_atom": {"Fe–Pd": {"least_angstrom": 5.74, "mean_angstrom": 5.88, "film_atoms": 6, "film_atoms_near_the_least": 6, "near_means_within_angstrom": 0.35}, "Fe–O": {"least_angstrom": 1.94, "mean_angstrom": 2.03, "film_atoms": 6, "film_atoms_near_the_least": 6, "near_means_within_angstrom": 0.35}, "Fe–Co": {"least_angstrom": 2.76, "mean_angstrom": 3.02, "film_atoms": 6, "film_atoms_near_the_least": 5, "near_means_within_angstrom": 0.35}}, "in_the_top_angstrom_of_a_cell_of_the_bare_face": "1 O and 1 Co", "area_angstrom2": 34.3, "film_principal_strains": [0.006, -0.0144], "angle_as_laid_between_film_shortest_in_plane_bond_and_face_shortest_repeat_degrees": 19.1, "k_mesh": [6, 4, 1], "crystals": ["PdCoO₂ is indexed in R-3m, with a = 2.814 Å, c = 17.721 Å, as DFT relaxed it. It started from the Materials Project's entry mp-18919, which PET-MAD relaxed first."], "structure_relaxed_by_PET_MAD": {"cell_angstrom": [[0.0, 4.873, 0.0], [-7.034, 2.437, 0.0], [0.0, 0.0, 28.367]], "elements": ["Pd", "Pd", "Pd", "Pd", "Pd", "O", "O", "O", "O", "O", "Co", "Co", "Co", "Co", "Co", "O", "O", "O", "O", "O", "Pd", "Pd", "Pd", "Pd", "Pd", "O", "O", "O", "O", "O", "Co", "Co", "Co", "Co", "Co", "O", "O", "O", "O", "O", "Fe", "Fe", "Fe", "Fe", "Fe", "Fe", "Fe", "Fe", "Fe", "Fe", "Fe", "Fe", "Fe", "Fe", "Fe", "Fe", "Fe", "Fe", "Fe", "Fe", "Fe", "Fe", "Fe", "Fe"], "positions_angstrom": [[-2.811, 3.253, 5.5], [-4.218, 5.69, 5.5], [-5.625, 3.253, 5.5], [-7.032, 5.69, 5.5], [-1.404, 0.816, 5.5], [-2.813, 3.249, 7.548], [-4.22, 5.686, 7.548], [-5.627, 3.249, 7.548], [-7.034, 5.686, 7.548], [-1.406, 0.813, 7.548], [-4.22, 2.437, 8.507], [-5.627, 4.874, 8.507], [-7.034, 2.437, 8.507], [-1.406, 2.437, 8.507], [-2.813, 4.874, 8.507], [-4.221, 4.061, 9.472], [-5.627, 6.498, 9.472], [0.0, 1.624, 9.472], [-1.407, 4.061, 9.472], [-2.814, 1.624, 9.472], [-4.223, 4.044, 11.455], [-5.637, 6.484, 11.46], [-0.008, 1.617, 11.468], [-1.409, 4.059, 11.47], [-2.812, 1.614, 11.464], [-4.227, 4.028, 13.445], [-5.654, 6.47, 13.455], [-7.059, 4.041, 13.48], [-1.415, 4.056, 13.484], [-2.81, 1.602, 13.47], [-2.827, 3.223, 14.421], [-4.24, 5.662, 14.395], [-5.631, 3.222, 14.403], [-7.051, 5.663, 14.431], [-1.432, 0.792, 14.431], [-4.208, 2.416, 15.427], [-5.637, 4.826, 15.375], [-6.975, 2.415, 15.527], [-1.407, 2.482, 15.537], [-2.876, 4.85, 15.396], [-10.932, 9.885, 17.322], [-10.346, 7.44, 17.178], [-7.999, 8.318, 17.045], [-8.486, 5.73, 17.372], [-13.263, 9.298, 17.322], [-12.732, 11.757, 17.168], [-12.283, 10.474, 19.059], [-11.894, 8.053, 18.92], [-9.516, 8.764, 18.897], [-9.932, 6.329, 19.055], [-7.604, 7.162, 19.047], [-7.209, 4.663, 18.959], [-10.598, 10.088, 20.849], [-10.598, 7.652, 20.849], [-8.254, 8.464, 20.849], [-8.254, 6.027, 20.849], [-12.943, 9.276, 20.849], [-12.943, 11.713, 20.849], [-11.771, 10.901, 22.868], [-11.771, 8.464, 22.868], [-9.426, 9.276, 22.868], [-9.426, 6.839, 22.868], [-7.081, 7.652, 22.868], [-7.081, 5.215, 22.868]]}, "structure_relaxed_by_DFT": {"cell_angstrom": [[0.0, 4.873, 0.0], [-7.034, 2.437, 0.0], [0.0, 0.0, 28.367]], "elements": ["Pd", "Pd", "Pd", "Pd", "Pd", "O", "O", "O", "O", "O", "Co", "Co", "Co", "Co", "Co", "O", "O", "O", "O", "O", "Pd", "Pd", "Pd", "Pd", "Pd", "O", "O", "O", "O", "O", "Co", "Co", "Co", "Co", "Co", "O", "O", "O", "O", "O", "Fe", "Fe", "Fe", "Fe", "Fe", "Fe", "Fe", "Fe", "Fe", "Fe", "Fe", "Fe", "Fe", "Fe", "Fe", "Fe", "Fe", "Fe", "Fe", "Fe", "Fe", "Fe", "Fe", "Fe"], "positions_angstrom": [[-2.811, 3.253, 5.5], [-4.218, 5.69, 5.5], [-5.625, 3.253, 5.5], [-7.032, 5.69, 5.5], [-1.404, 0.816, 5.5], [-2.813, 3.249, 7.548], [-4.22, 5.686, 7.548], [-5.627, 3.249, 7.548], [-7.034, 5.686, 7.548], [-1.406, 0.813, 7.548], [-4.22, 2.437, 8.507], [-5.627, 4.874, 8.507], [-7.034, 2.437, 8.507], [-1.406, 2.437, 8.507], [-2.813, 4.874, 8.507], [-4.221, 4.061, 9.472], [-5.627, 6.498, 9.472], [0.0, 1.624, 9.472], [-1.407, 4.061, 9.472], [-2.814, 1.624, 9.472], [-4.226, 4.052, 11.462], [-5.634, 6.494, 11.462], [-0.003, 1.62, 11.463], [-1.413, 4.059, 11.463], [-2.816, 1.619, 11.461], [-4.23, 4.044, 13.468], [-5.642, 6.491, 13.469], [-7.042, 4.053, 13.471], [-1.418, 4.052, 13.472], [-2.819, 1.613, 13.467], [-2.826, 3.235, 14.419], [-4.231, 5.675, 14.41], [-5.637, 3.241, 14.42], [-7.044, 5.673, 14.42], [-1.417, 0.802, 14.408], [-4.234, 2.409, 15.437], [-5.641, 4.869, 15.449], [-7.039, 2.422, 15.497], [-1.407, 2.434, 15.472], [-2.825, 4.869, 15.444], [-10.709, 9.897, 17.289], [-10.601, 7.465, 17.249], [-8.278, 8.283, 17.16], [-8.34, 5.791, 17.243], [-13.048, 9.17, 17.188], [-12.946, 11.626, 17.316], [-11.831, 10.739, 19.298], [-11.819, 8.307, 19.266], [-9.465, 9.092, 19.269], [-9.482, 6.657, 19.272], [-7.147, 7.486, 19.25], [-7.13, 5.05, 19.286], [-10.66, 9.904, 21.302], [-10.66, 7.467, 21.302], [-8.315, 8.28, 21.302], [-8.315, 5.843, 21.302], [-13.004, 9.092, 21.302], [-13.004, 11.529, 21.302], [-11.832, 10.716, 23.321], [-11.832, 8.28, 23.321], [-9.487, 9.092, 23.321], [-9.487, 6.655, 23.321], [-7.142, 7.468, 23.321], [-7.142, 5.031, 23.321]]}, "notes_on_the_results": {"known_limit": "There is no Hubbard U, and no spin unless the metal is a magnet, so the oxide's metal ions at the cut face may be poorly described. ", "warnings": ["Some of the ceramic's atoms have moments in the joined cell, so its bare slab was relaxed with spin too, from those moments. That lowered it by 0.37 J/m², with moments that ended at up to 0.52 μB. The work to part allows for this, though only roughly, since the two cells' moments needn't be arranged alike. The ceramic's surface energy doesn't."]}, "run_times": ["search of a film's placings with PET-MAD (64 atoms): 60 s on 16 vCPUs (AMD EPYC).", "r²SCAN+rVV10 relaxation of a slab, 7 runs (24 to 64 atoms): 63 to 1,637 s each on 16 vCPUs (AMD EPYC, Intel Xeon)."]}